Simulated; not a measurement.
{"formula": "Tl5ICl4", "space_group": "C2/m", "property": "Bader charges", "method": {"name": "r²SCAN+rVV10, with Bader's analysis of the density", "program": "our DFT code", "known_error": "In our tests on over 100 crystals, our DFT code's and VASP's mean charges of an element differed by 0.01 e in the median, and by about 0.3 e at most, in perchlorates, where our DFT code's match a calculation with all the electrons."}, "notes": ["A Bader charge is not an oxidation state: in a salt it's usually smaller, and in an alloy it also counts how the atoms share the space.", "Our own script averages the atoms' charges, and gives any maximum of the density on a bond between two like atoms of a non-metal or metalloid to those atoms.", "The values leave out spin–orbit coupling.", "The remaining notes are on the crystal's structure and ground state.", "Without spin–orbit coupling, the gap in r²SCAN+rVV10 of a halide of Tl or Pb is typically about 10% too narrow.", "With spin–orbit coupling a gap in r²SCAN+rVV10 is usually too narrow, so it needn't be nearer the real one than the gap without."], "values": {"mean_charges_e": {"Tl": 0.7, "I": -0.57, "Cl": -0.73}, "mean_basin_volumes_Å3": {"Tl": 31.8, "I": 48.0, "Cl": 31.8}}, "structure": {"cell": {"a": 14.816, "b": 4.636, "c": 11.1, "beta": 118.72}, "sites": [["Tl", "2a", 0, 0, 0], ["Tl", "4i", 0.2045, 0, 0.8266], ["Tl", "4i", 0.378, 0, 0.6041], ["I", "2c", 0, 0, 0.5], ["Cl", "4i", 0.2087, 0, 0.2797], ["Cl", "4i", 0.4206, 0, 0.1216]], "relaxed_in": "r²SCAN+rVV10", "starting_structure": "a calculated one from the Alexandria database"}, "ground_state": {"method": "r²SCAN+rVV10", "program": "our DFT code", "energy_above_hull_meV_per_atom": 37, "magnetic_order": "none"}, "run_times": {"this_property": ["Our DFT code, r²SCAN+rVV10 single point with Bader charges (10 atoms, 120 k-points): 10 s on 16 vCPUs (Intel Xeon)."]}}